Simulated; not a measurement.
{"formula": "La2Hf2O7", "space_group": "Fd-3m", "property": "point defect", "of": {"defect": "Hf vacancy"}, "method": {"name": "r²SCAN supercell at one k-point, searched from several starting structures in PBEsol, relaxed in VASP, given its energies by single points in our DFT code, corrected for its size, and set against HSE06's band edges", "program": "VASP 6.6.1 for the supercells' structures, with our DFT code for their energies, our DFT code for the band edges and the permittivity, and pydefect 0.10.1 for the correction", "known_error": "This sort of defect wasn't checked systematically, but donors' levels deeper than 0.1 eV were 0.4 eV from measured ones on average, and anion vacancies' 0.6 eV; formation energies were 0.5 eV off for Schottky and Frenkel pairs, nearly all in halides, and a like calculation of neutral oxygen vacancies was 0.8 eV off. All those tests but the oxygen vacancies' had VASP's energies for the supercells, and not our DFT code's. The cells weren't relaxed again in our DFT code, which would usually change the energies only slightly."}, "notes": ["The remaining notes are on the crystal's structure and ground state.", "The gap in r²SCAN is typically 20 to 30% too narrow, by our tests."], "caution": "Some of these results are doubtful; see the notes after them.", "structure": {"origin_choice": 2, "cell": {"a": 10.773}, "sites": [["La", "16c", 0, 0, 0], ["Hf", "16d", 0.5, 0.5, 0.5], ["O", "8a", 0.125, 0.125, 0.125], ["O", "48f", 0.42, 0.125, 0.125]], "relaxed_in": "r²SCAN", "starting_structure": "a calculated one from the Materials Project"}, "values": {"host_band_gap_eV": 5.98, "stable_charges": null, "transition_levels": [{"charges": "+4/+1", "above_valence_band_eV": 1.25, "below_conduction_band_eV": 4.73}, {"charges": "+1/0", "above_valence_band_eV": 1.57, "below_conduction_band_eV": 4.41}, {"charges": "0/-1", "above_valence_band_eV": 1.59, "below_conduction_band_eV": 4.39}, {"charges": "-1/-2", "above_valence_band_eV": null, "below_conduction_band_eV": null}, {"charges": "-2/-4", "above_valence_band_eV": null, "below_conduction_band_eV": null}], "formation_energy_with_fermi_level_at_valence_band_top_eV": {"+4": 1.3, "+3": 2.62, "+2": 4.09, "+1": 5.06, "0": 6.63, "-1": 8.23, "-2": null, "-4": null}, "formation_energy_with_fermi_level_in_mid_gap_eV": null, "growth_for_these_energies": {"favours_the_defect": "most", "chemical_potentials_from_elements_at_0_K_eV": {"Hf": -9.76}, "in_equilibrium_with": ["O₂ gas at 1000 K and 1 bar", "solid La₂O₃ from the Materials Project"]}, "opposite_growth": {"chemical_potentials_from_elements_at_0_K_eV": {"Hf": 0.0}, "in_equilibrium_with": ["elemental Hf"], "adds_to_formation_energy_eV": 9.76}, "unpaired_electrons": {"+4": 2, "+1": 1, "0": 0, "-1": 1, "-2": 0, "-4": null}}, "ground_state": {"method": "r²SCAN", "program": "our DFT code", "energy_above_hull_meV_per_atom": 0, "magnetic_order": "none"}, "notes_on_the_results": {"notes": ["Charges from +4 to −4 were calculated, in a supercell of 88 atoms whose images lie 10.8 Å apart. There, at one mean-value k-point, away from Γ, VASP relaxed 71 defect structures with PBEsol, and then, with r²SCAN, the best at each charge that the defect held. A relaxation stops, often at its first step in the second functional, once it is predicted to gain under 4 meV more in the first or 8 meV in the second, and that gain is counted. One that runs out of steps may have up to 50 meV left. The size correction (after Kumagai and Oba) uses a static permittivity of 27.", "Aligned by the mean electrostatic potential, HSE06's valence-band top lies 0.73 eV below r²SCAN's, and its conduction-band bottom 0.39 eV above r²SCAN's, whose gap is 4.86 eV with the supercell's settings. These values leave out spin–orbit coupling, which narrows the ground state's gap by 0.06 eV. Unless it is said below, a deep level stays put while those edges move, so its depth changes by that edge's shift.", "The formation energies and levels are from single points in our DFT code with r²SCAN, at the same k-point, on the structures that VASP relaxed: the perfect cell's and the defect's at charges of +4, +3, +2, +1, 0, −1, −2, −3 and −4, and also as the trapped hole distorts it. The elements' energies are our DFT code's too, as the chemical potentials are. The structures, the spins, the orbitals that decide which states count and the relaxation that follows a capture are VASP's. So are r²SCAN's own gap and band edges above.", "The level (+4/+1) takes more than one electron at once (negative U), and there the charge +3 lies 0.06 eV higher and +2 lies 0.28 eV higher.", "At a charge of −4, its 6 nearest O (at first 2.09 Å away) move about 0.3 Å outwards. At a charge of −1, with one unpaired electron and 91% of the atoms' spin on two O, its 6 nearest O (at first 2.09 Å away) move by up to 0.5 Å outwards and 0.2 Å inwards, and two O have formed a bond of 1.34 Å. At a charge of 0, one O atom nearby moves 1.9 Å, into the empty site, and then has 2 O at 1.48 Å. At a charge of +1, with one unpaired electron and 66% of the atoms' spin on two O, one O atom nearby moves 2.2 Å, into the empty site, and then has 2 O at 1.38 Å. At a charge of +4, with two unpaired electrons and 84% of the atoms' spin on four O, one O atom nearby moves 1.4 Å, and then has 1 O at 1.31 Å, while one other O atom moves 1.4 Å towards the site, and 5 atoms have between them formed 3 O–O bonds of 1.31 to 1.40 Å.", "The following capture's numbers are only for information, and aren't settled, since the energy of one of its two charges isn't. At a charge of −1 the defect can capture an electron from the conduction-band bottom, which frees 3.68 eV. The atoms then move, by 4.0 amu^½ Å in mass-weighted distance, and give 1.45 eV to phonons, so the emission peaks at 2.24 eV. Of that relaxation, 0.36 eV is the correction for the cell's size, mostly for the ions' polarisation beyond it. The motion and its forces are only those within the cell. By the forces that set off that motion, the phonons' mean energy is 87 meV, and so the Huang–Rhys factor is 17. That makes the band 0.84 eV wide at half its height in the cold, and 0.87 eV at 300 K. The two states' parabolas cross 0.86 eV up, which is the classical barrier to capture without light. Any error in HSE06's gap passes into these energies. This capture is at the level (−1/−2), 2.30 eV above the valence-band top and 3.68 eV below the conduction-band bottom. That isn't among the levels above, since the state at a charge of −2 misses being stable by 0.36 eV where it comes nearest. In that state, its 6 nearest O (at first 2.09 Å away) move by up to 0.5 Å outwards and 0.1 Å inwards, and two O have formed a bond of 1.47 Å.", "At a charge of +4, +1, 0 and −1 at least one starting structure didn't settle, or rearranged the whole cell, and is left out. At a charge of −2 or above, the vacancy's holes can bond the anions around it in many ways. So further starting structures brought those anions together, or moved one towards the empty site. The most promising new structures, if any, were also relaxed in r²SCAN, and count where it finds them clearly lower. A still lower one isn't ruled out. Much of the conduction-band bottom lies on La, whose 4f levels r²SCAN misplaces, so the defect's levels are less sure than usual.", "Where this defect's charge is +4, +3, +2 or +1, an atom has left its site, or a carrier lies some way off, so the defect has no clear centre. The size correction's point charge is then put at whichever of several places, among the defect's parts, makes the correction largest. One point charge describes so extended a defect only roughly, so those energies and their levels are less sure.", "The closed shell at a charge of −2 came out unstable beside a stable open one, from whose structure it wasn't started. So a lower form or spin of it may have been missed, and its energy and levels aren't settled.", "These numbers aren't settled, and are only for information. With the Fermi level at the valence-band top, the formation energy came out at 10.53 eV at a charge of −2.", "O₂ is taken as no richer than at 1000 K and 1 bar, and all else is at 0 K. With the Fermi level near enough to the conduction-band bottom its energy is below zero, so it would form until it had pushed the Fermi level back.", "The size correction reaches 1.7 eV, so the energy at a charge of −4 is less sure. The charge 0 is stable by only 0.01 eV, which is within this method's error, so it may not be stable at all. Each charge's spin was chosen at a k-point that splits degenerate levels, and in PBEsol unless another came close there, so a higher one may be the true one. Only the nearest neighbours are listed, so longer bonds may be left out. HSE06 often makes so wide a gap too narrow, by a few tenths of an eV or, in the widest, by over 2 eV, so levels may lie further from one edge or both than is given, and one just inside the true gap may be missed. The edges' error also passes into the formation energies of charged states, and of those with a shallow or localised carrier.", "Separate calculations, on this crystal or similar ones, suggest that, at a charge of −3 or −4, the vacancy may have a lower structure than this search found, in which an atom of another element has left its own site for the empty one. So the values that this is estimated to change most aren't given, and others may be off by some tenths of an eV. The other values and notes are for the structures that were found, which may persist behind a barrier that wasn't calculated.", "The remaining notes are on the crystal's structure and ground state.", "Learned potentials relaxed some other structures of this formula and put them higher, and DFT didn't calculate them, so one may still be lower."]}, "run_times": {"this_property": ["Our DFT code, HSE06 single point with band energies (22 atoms, 16 k-points, bands at 1 k-point): 55 s on 16 vCPUs (AMD EPYC).", "Our DFT code, r²SCAN single point with band energies, 2 runs (22 atoms, 4×4×4 k-mesh): 9 s (bands at 4 k-points) and 17 s (bands at 14 k-points) on 4 vCPUs.", "Our DFT code, r²SCAN DFPT Γ-point phonons, permittivity and Born charges with their ground state (22 atoms, 3×3×3 k-mesh, further k-points of its own for the field's response): 45 s on 16 vCPUs (AMD EPYC).", "pydefect, finite-size charge corrections, 74 runs: 2 to 10 s each on 4 vCPUs, summing to 3.6 min.", "Our DFT code, r²SCAN single point, 11 runs (1 k-point): from 23 s (87 atoms, charged cell) to 73 s (87 atoms, spin-polarised, charged cell) on 4 vCPUs (Intel Xeon), summing to 9.4 min.", "Its runs, timed or not, include those on the perfect crystal, and any on an element, but not those behind its hull of competing phases."]}}